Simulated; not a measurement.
{"formula": "Mg2CdPuO6", "space_group": "R3", "property": "relaxed structure and formation energy", "method": {"name": "r²SCAN", "program": "dft", "known_error": "On compounds of Pa to Cm in our tests, with or without rVV10, it missed over 50 measured formation enthalpies by 0.07 to 0.08 eV per atom and 147 volumes by 2.2% on average."}, "notes": ["A learned potential took the relaxation's first steps, and DFT finished it. No distortion of lower symmetry was looked for, except any that an order of spins or orbitals brings, so the crystal may be unstable against one.", "The values with spin–orbit coupling rest on a further run, with no atom moved and the spins started along c. All the others leave it out. With Pa to Cm we haven't tested the coupling's effect on the formation energy against measurement, and it can differ much between functionals and between programs.", "The hull is built from a list of measured and predicted phases of these elements, in the same method. Most of those were relaxed by a learned potential and then loosely by DFT, which in a few left the potential's cell as it was.", "In our tests the cohesive energies of Th to Cm missed by up to 1 eV per atom.", "The density takes Pu's mass number as 244.", "A label such as Mg1 counts that element's sites, in the structure's order.", "Our list of phases has no other structure of this formula, so none was compared.", "A partly filled 5f shell has several states in r²SCAN, and a calculation can end in one that is up to 0.1 eV per atom above the lowest, with another gap and another ranking of the magnetic orders.", "The moments on plutonium are the spins alone, without the orbital moment, which opposes the spin and is usually as large or larger. The real moments on plutonium, and their order, may be quite different, or they may vanish.", "Plutonium has no stable isotope, so this crystal is radioactive.", "r²SCAN can choose the wrong magnetic order, or give one to a crystal that really has none."], "structure": {"cell": {"a": 5.387, "c": 14.547}, "sites": [["Mg", "3a", 0, 0, 0], ["Mg", "3a", 0, 0, 0.4866], ["Cd", "3a", 0, 0, 0.2077], ["Pu", "3a", 0, 0, 0.6928], ["O", "9b", 0.0162, 0.3496, 0.7598], ["O", "9b", 0.0285, 0.6343, 0.2667]], "relaxed_in": "r²SCAN", "before_relaxation": {"source": "a calculated one from the Alexandria database", "space_group": "R3", "cell": {"a": 5.446, "c": 14.721}, "sites": [["Mg", "3a", 0, 0, 0], ["Mg", "3a", 0, 0, 0.4871], ["Cd", "3a", 0, 0, 0.2077], ["Pu", "3a", 0, 0, 0.693], ["O", "9b", 0.0146, 0.3469, 0.7596], ["O", "9b", 0.0293, 0.6357, 0.2677]]}}, "values": {"formation_energy_eV_per_atom": -2.468, "energy_above_hull_meV_per_atom": 50, "cohesive_energy_eV_per_atom": 4.95, "band_gap_eV": 0.83, "gap_is_direct": false, "least_direct_gap_eV": 0.84, "density_g_per_cm3": 6.83, "volume_Å3_per_atom": 12.19, "magnetic_order": "ferromagnetic", "kind_of_order_is_decided_in_this_method": true, "net_moment_μB_per_formula_unit": 2.0, "formation_energy_with_spin_orbit_eV_per_atom": -2.516, "band_gap_with_spin_orbit_eV": 1.26, "dimensions_of_bonding": 3, "is_polar": true, "nearest_neighbours_Å": {"Mg–O": 2.04, "Pu–O": 2.06, "Cd–O": 2.22}, "neighbours": {"Mg1": "6 O (3 at 2.05 and 3 at 2.18 Å) [MgO₆ octahedron, angles 82 to 99°]", "Mg2": "6 O (3 at 2.04 and 3 at 2.27 Å) [MgO₆ octahedron, uneven bonds, angles 73 to 103°]", "Cd": "6 O (3 at 2.22 and 3 at 2.39 Å) [CdO₆ octahedron, angles 77 to 106°]", "Pu": "6 O (3 at 2.06 and 3 at 2.08 Å) [PuO₆ octahedron, angles 82 to 100°]", "O1": "2 Mg at 2.04 and 2.18 Å, 1 Pu at 2.08 Å and 1 Cd at 2.39 Å", "O2": "2 Mg at 2.05 and 2.27 Å, 1 Pu at 2.06 Å and 1 Cd at 2.22 Å"}, "shortest_distances_of_other_pairs_Å": {"Mg–Pu": 3.0, "Mg–Cd": 3.02, "Cd–Pu": 3.81, "Mg–Mg": 3.83}, "lowest_mixture_of_other_formulas": [{"formula": "CdPuO4", "space_group": "Cmmm", "share_of_atoms": 0.6, "formation_energy_eV_per_atom": -2.216, "structure_is_by_analogy": true}, {"formula": "MgO", "space_group": "Fm-3m", "share_of_atoms": 0.4, "formation_energy_eV_per_atom": -2.973, "structure_is_from": "the Materials Project"}], "energy_above_that_mixture_meV_per_atom": 50}, "notes_on_the_results": {"notes": ["Through its 6 O, Mg1 shares a face with 1 Cd, edges with 3 Pu, and corners with 6 Mg (Mg–O–Mg 130 to 140°) and 3 Cd. Through its 6 O, Mg2 shares a face with 1 Pu, edges with 3 Cd, and corners with 6 Mg (Mg–O–Mg 130 to 140°) and 3 Pu. Through its 6 O, Cd shares a face with 1 Mg, edges with 3 Mg, and corners with 3 Mg and 6 Pu. Through its 6 O, Pu shares a face with 1 Mg, edges with 3 Mg, and corners with 3 Mg and 6 Cd.", "The formation energy is relative to hcp Mg, hcp Cd, distorted δ-Pu (not its usual form, antiferromagnetic in r²SCAN, unlike the real metal) and O₂ molecules.", "The band gap is indirect, from a point near k = (0.38, 0.23, 0.52) to a point near k = (0.53, −0.38, 0.91). Both edges of the gap belong to the majority spin. The least direct gap within one spin lies at a point near k = (0.38, 0.23, 0.52). r²SCAN puts the filled 5f levels of plutonium too high and the empty ones too low, so the real gap may be much wider than r²SCAN's, as it was by 1.5 to 2 eV in our tests of three dioxides. Here k is in the reciprocal axes of the conventional cell.", "In a run with spin–orbit coupling, the spin density nearly cancels within each atom and over the cell, but it doesn't vanish. The magnetic orders were compared without the coupling, which can change which is lowest.", "A run with spin–orbit coupling can settle in several states, so it was started both afresh and from the saved density of a run without the coupling. A further start, from very small moments on Pu, ended 38 meV per Pu atom below the lower of those, which had a gap of 0.55 eV. So that further start gives the values with the coupling. In the state that is given, Pu's spin density nearly cancels within the atom, so its moment may exist only without the coupling. These starts can't rule out a still lower state. Each run that read the density was on the DFT code, and its time includes a repeat of the run that saved it."]}, "run_times": {"relaxation_and_ground_state": ["The learned potential PET-OMat, first guess at the structure, which DFT may not use (10 atoms): 7 s on 4 vCPUs (Intel Xeon).", "r²SCAN single point, 5 runs (10 atoms): from 7 s (196 k-points, light settings) to 68 s (200 k-points, spin-polarised, light settings) on 4 vCPUs, summing to 2.8 min.", "r²SCAN single point, 10 runs (spin-polarised): from 9 s (10 atoms, 400 k-points) to 61 s (20 atoms, 100 k-points, light settings) on 16 vCPUs, summing to 4.7 min.", "r²SCAN relaxation (10 atoms, 162 k-points, spin-polarised, 7 steps): 47 s on 16 vCPUs (Intel Xeon).", "r²SCAN single point with band energies, 2 runs (10 atoms, 392 k-points, spin-polarised): 32 s (bands at 176 k-points) and 33 s (bands at 55 k-points) on 16 vCPUs (Intel Xeon).", "r²SCAN single point with band energies (10 atoms, 100 k-points, bands at 16 k-points, spin-polarised): 45 s on 4 vCPUs (Intel Xeon).", "r²SCAN+SOC single point with band energies (10 atoms, 100 k-points, bands at 16 k-points): 66 s on 16 vCPUs (Intel Xeon).", "r²SCAN+SOC single point with band energies, 3 runs (10 atoms, 100 k-points): from 2.5 min (bands at 16 k-points) to 11 min (with a search for the band edges over many further k-points) on 4 vCPUs (Intel Xeon), summing to 20 min.", "Together these used 3.6 vCPU-hours."]}}